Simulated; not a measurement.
{"formula": "BaMn2O4", "space_group": "P2_1/m", "property": "refractive index and optical absorption", "method": {"name": "r²SCAN+U by independent particles, moved to HSE06's gap, without excitons, local fields, phonons or spin–orbit coupling", "program": "dft", "known_error": "We have no test on magnets, and in our tests on 54 other crystals with direct gaps over 1.2 eV, it missed the refractive index measured below the gap by 3% on average."}, "notes": ["In a magnet one shift for all transitions is crude, and those within an ion's own shell, which colour many such crystals, are missing. Its magnetic order, with its orbitals, has less symmetry than the given structure, and so adds to any difference between polarisations. Domains, or warmth, would average that part out.", "The onsets share the error of HSE06's gap. In our tests on 44 magnetic insulators of 3d metals, HSE06 missed the measured gap, mostly an edge of absorption, by 0.7 eV on average, and was usually too wide.", "The remaining notes are on the crystal's structure and ground state.", "In our tests on oxides, the gap in r²SCAN with a U missed measured ones by 0.5 eV on average, and was about as often too wide as too narrow.", "r²SCAN+U can choose the wrong magnetic order, or give one to a crystal that really has none."], "values": {"refractive_index_at_long_wavelengths": 2.03, "electronic_permittivity": 4.13, "refractive_index_at_589_nm": 2.09, "refractive_index_at_589_nm_by_polarisation": {"along b": 1.93, "perpendicular to the ab plane": 2.12, "along a": 2.21}, "birefringence_at_long_wavelengths": 0.254, "birefringence_at_589_nm": 0.286, "abbe_number": 24, "onset_of_direct_absorption_at_1_per_μm_eV": 3.78, "onset_above_band_gap_eV": 0.73, "onset_of_direct_absorption_at_10_per_μm_eV": 4.87, "direct_absorption_at_589_nm_per_μm": 0, "efficiency_of_an_ideal_solar_cell_0.5_μm_thick_by_direct_absorption_percent": 1.2}, "structure": {"cell": {"a": 5.696, "b": 4.641, "c": 7.52, "beta": 100.88}, "sites": [["Ba", "2e", 0.2264, 0.25, 0.4091], ["Mn", "2e", 0.3484, 0.25, 0.8843], ["Mn", "2e", 0.8456, 0.25, 0.8951], ["O", "2e", 0.0442, 0.25, 0.7098], ["O", "2e", 0.1433, 0.25, 0.0625], ["O", "2e", 0.5601, 0.25, 0.7085], ["O", "2e", 0.6379, 0.25, 0.0652]], "relaxed_in": "r²SCAN+U (U = 1.7 eV on Mn)", "starting_structure": "a calculated one from the Open Quantum Materials Database"}, "ground_state": {"method": "r²SCAN+U", "program": "dft", "energy_above_hull_meV_per_atom": 11, "magnetic_order": "antiferromagnetic"}, "notes_on_the_results": {"notes": ["Every transition is moved up by 1.39 eV, which makes the least direct gap 3.06 eV, as in HSE06. That is also its band gap, to within 0.02 eV.", "The transition across r²SCAN+U's least direct gap is weak: its Kane energy 2|p|²/m is 0.02 eV, as a mean over polarisations. The first transition at that point whose mean Kane energy is 1 eV or more lies 2.20 eV higher.", "Direct absorption that is under 1 per μm, but can still matter in a thick piece, begins at the least direct gap of 3.06 eV.", "Some polarisation reaches 1 per μm at 3.42 eV, and at 4.58 eV all of them do, a spread of 1.16 eV. The first polarisation lies at 40° from b and the last at 22° from b, 51° apart. In between, the strongest absorption falls back to 1.4 per μm, at 4.53 eV.", "Up to 10 eV, the mean ε₂, smoothed, has peaks of 5.1 at 5.9 eV, 4.9 at 6.7 eV and 4.7 at 7.5 eV.", "Sunlight (AM1.5G) offers 1.6 mA/cm² above the band gap of 3.04 eV, of which a film 500 nm thick on a mirror, with no reflection at its front, absorbs 0.5. With only the radiative loss of a perfect absorber with that gap, a film's efficiency would be 1.2%.", "The remaining notes are on the crystal's structure and ground state.", "Only estimates put some other structures of this formula higher, so one may still be lower. They rest partly on a stored DFT result in the DFT code's r²SCAN+U+rVV10, shifted by a fit to the scale of the DFT code's r²SCAN+U, and partly on structures that a learned potential relaxed, and DFT didn't."]}, "run_times": {"this_property": ["HSE06 single point with band energies (28 atoms, 24 k-points, bands at 3 k-points, spin-polarised): 81 s on 16 vCPUs (AMD EPYC).", "r²SCAN+U single point with independent-particle optics, 2 runs (28 atoms, 112 k-points, spin-polarised): 80 s (1 k-point for the optics, 100 empty bands) and 71 min (144 empty bands) on 16 vCPUs (AMD EPYC).", "Together these used 20 vCPU-hours."]}}